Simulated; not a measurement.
{"formula": "BP", "space_group": "F-43m", "property": "point defect", "of": {"defect": "interstitial H"}, "method": {"name": "r²SCAN supercell at one k-point, searched from several starting structures in PBEsol, corrected for its size, and set against HSE06's band edges, with the energies of the states that are stable or nearly so from a larger supercell of 128 atoms", "program": "VASP 6.6.1, with our DFT code for the band edges and the permittivity, and pydefect 0.10.1 for the correction", "known_error": "This sort of defect wasn't checked systematically, but donors' levels deeper than 0.1 eV were 0.4 eV from measured ones on average, and anion vacancies' 0.6 eV; formation energies were 0.5 eV off for Schottky and Frenkel pairs, nearly all in halides, and a like calculation of neutral oxygen vacancies was 0.8 eV off; those tests had no larger supercell."}, "notes": ["Charges from +1 to −1 were calculated, in a supercell of 54 atoms whose images lie 9.6 Å apart. There, at one mean-value k-point, away from Γ, VASP relaxed twelve defect structures with PBEsol, and then, with r²SCAN, the best at each charge that the defect held. A relaxation stops, often at its first step in the second functional, once it is predicted to gain under 4 meV more in the first or 8 meV in the second, and that gain is counted. One that runs out of steps may have up to 50 meV left. The size correction (after Kumagai and Oba) uses a static permittivity of 8.8.", "H₂ is taken as no richer than at 1000 K and 1 bar, and all else is at 0 K.", "Only the nearest neighbours are listed, so longer bonds may be left out.", "The remaining notes are on the crystal's structure and ground state.", "The gap in r²SCAN is typically 20 to 30% too narrow, by our tests."], "caution": "Some of these results are doubtful; see the notes after them.", "structure": {"cell": {"a": 4.537}, "sites": [["B", "4a", 0, 0, 0], ["P", "4c", 0.25, 0.25, 0.25]], "relaxed_in": "r²SCAN", "starting_structure": "a measured one from the Crystallography Open Database"}, "values": {"host_band_gap_eV": 1.96, "stable_charges": null, "transition_levels": [{"charges": "+1/0", "above_valence_band_eV": null, "below_conduction_band_eV": null}, {"charges": "0/-1", "above_valence_band_eV": null, "below_conduction_band_eV": null}], "formation_energy_with_fermi_level_at_valence_band_top_eV": {"+1": 2.34, "0": null, "-1": 4.74}, "formation_energy_with_fermi_level_in_mid_gap_eV": null, "growth_for_these_energies": {"favours_the_defect": "most", "chemical_potentials_from_elements_at_0_K_eV": {"H": -0.71}, "in_equilibrium_with": ["H₂ gas at 1000 K and 1 bar"]}, "unpaired_electrons": {"+1": 0, "0": 1, "-1": 0}}, "ground_state": {"method": "r²SCAN", "program": "our DFT code", "energy_above_hull_meV_per_atom": 0, "magnetic_order": "none"}, "notes_on_the_results": {"notes": ["Aligned by the mean electrostatic potential, HSE06's valence-band top lies 0.39 eV below r²SCAN's, and its conduction-band bottom 0.13 eV above r²SCAN's, whose gap is 1.44 eV with the supercell's settings. Unless it is said below, a deep level stays put while those edges move, so its depth changes by that edge's shift.", "With r²SCAN, VASP also relaxed the states that are stable or nearly so in a larger supercell, of 128 atoms whose images lie 12.8 Å apart, and corrected them likewise. That changed their energies by 0.00 eV at +1, −0.01 eV at 0, −0.15 eV at 0 with the electron trapped and −0.09 eV at −1. The results include those changes, while the structures, the relaxation that follows a capture and any other state's energy are the first cell's. Counting from the valence-band top, the first cell alone gave (+1/0) at 1.13 eV; (0/−1) unsettled at 1.36 eV. Not all of that is settled. A still larger cell might move (+1/0) by up to as much again, either way.", "The charges' crossing (+1/−1) lies 1.20 eV above the valence-band top.", "At a charge of +1, it has 1 B at 1.26 Å. At a charge of −1, it has 4 P at 1.90 to 1.95 Å and 5 B at 2.22 to 2.29 Å. At a charge of 0 the defect has the localised electron. 35% of its orbital is on one P, with 19% on one B nearby. The P's 4 bonds to B, of 1.94 to 2.26 Å, change by between −0.05 and +0.52 Å. The P moves 0.35 Å relative to those neighbours. Farther out, one H at 1.63 Å moves most, by 0.86 Å.", "The following capture's numbers are only for information, and aren't settled, since the energy of one of its two charges isn't. At a charge of 0 the defect can capture a hole from the valence-band top, which frees 0.98 eV. The atoms then move, by 2.3 amu^½ Å in mass-weighted distance, and give 0.30 eV to phonons, so the emission peaks at 0.68 eV. By the forces that set off that motion, the phonons' mean energy is 138 meV, and so the Huang–Rhys factor is 2.2. That makes the band 0.48 eV wide at half its height in the cold, and 0.48 eV at 300 K. The two states' parabolas cross 0.39 eV up, which is the classical barrier to capture without light. Any error in HSE06's gap passes into these energies.", "At a charge of 0 the electron is loosely trapped. In our tests such ones came out up to 1.1 eV deeper than in HSE06, so that charge's energy and levels aren't settled. That charge may be the lowest in mid-gap, so the energy there isn't settled.", "These numbers aren't settled, and are only for information. The charges that came out stable are +1, 0 and −1. With the Fermi level at the valence-band top, the formation energy came out at 3.32 eV at a charge of 0. A localised carrier's energy is from an orbital of the distorted cell without it, and moves with its band edge from r²SCAN to HSE06. Counted from the valence-band top, the runs put the level (+1/0) at 0.98 eV and the level (0/−1) at 1.42 eV. In mid-gap the formation energy came out at 3.32 eV."]}, "run_times": {"this_property": ["Our DFT code, r²SCAN single point (2 atoms, 7×7×7 k-mesh): 2 s on 4 vCPUs (AMD EPYC).", "Our DFT code, HSE06 single point with band energies (2 atoms, 9×9×9 k-mesh, bands at 3 k-points): 10 s on 16 vCPUs (AMD EPYC).", "Our DFT code, r²SCAN single point with band energies (2 atoms, 9×9×9 k-mesh, bands at 4 k-points): 2 s on 4 vCPUs (AMD EPYC).", "Our DFT code, r²SCAN DFPT Γ-point phonons, permittivity and Born charges with their ground state (2 atoms, 7×7×7 k-mesh, 7×7×7 k-mesh for the density and further k-points of its own for the field's response): 4 s on 4 vCPUs (AMD EPYC).", "pydefect, finite-size charge corrections, 18 runs: 1 to 3 s each on 4 vCPUs, summing to 38 s.", "Its runs, timed or not, include those on the perfect crystal, and any on an element, but not those behind its hull of competing phases."]}}